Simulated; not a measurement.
{"formula": "LaMnSbO", "space_group": "P4/nmm", "property": "altermagnetism and spin splitting", "method": {"name": "r²SCAN", "program": "dft", "known_error": "Its classing of a given order agreed with a second analysis for all 137 antiferromagnets in our tests, so it is as sure as the calculated order and structure."}, "notes": ["These values belong to the calculated collinear order, which may well not be the real one, and another order would have others.", "In the calculated order, spins are opposed in all of the Mn–Mn pairs at 3.00 Å and in none at 4.25 Å. The real crystal's pattern can be another.", "The values leave out spin–orbit coupling.", "The remaining notes are on the crystal's structure and ground state.", "r²SCAN can choose the wrong magnetic order, or give one to a crystal that really has none."], "caution": "The crystal's structure or ground state is in some doubt; see the notes after the results.", "values": {"is_altermagnet": false, "largest_spin_moment_within_a_sphere_μB": 4.07}, "measured": ["Measured: ordered moment 3.45 μB (for Mn, at about 2 K, by neutron diffraction, on a powder).", "Measured: ordered moment 3.45 μB (for Mn, 1.5 K, neutron powder diffraction)."], "structure": {"origin_choice": 2, "cell": {"a": 4.246, "c": 9.612}, "sites": [["La", "2c", 0.25, 0.25, 0.3811], ["Mn", "2a", 0.75, 0.25, 0], ["Sb", "2c", 0.25, 0.25, 0.8221], ["O", "2b", 0.75, 0.25, 0.5]], "relaxed_in": "r²SCAN", "starting_structure": "a calculated one from the Materials Project"}, "ground_state": {"method": "r²SCAN", "program": "dft", "energy_above_hull_meV_per_atom": 0, "magnetic_order": "antiferromagnetic"}, "notes_on_the_results": {"notes": ["It isn't an altermagnet, since an inversion takes one spin's atoms to the other's, which makes the two spins' bands the same at every k-point. None of the orders that were searched is one.", "The remaining notes are on the crystal's structure and ground state.", "Without a U, the gap in r²SCAN of a compound with moments on an open d shell can be several times too narrow."]}}